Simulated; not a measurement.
{"formula": "Y2Hf2O7", "space_group": "Fd-3m", "property": "band gap", "method": {"name": "HSE06, without phonons or spin–orbit coupling, but for the values that name the coupling", "program": "dft"}, "notes": ["The change that spin–orbit coupling makes to the gap is from HSE06 made self-consistent with it."], "values": {"band_gap_eV": 4.8, "gap_type": "direct", "valence_top_at": "Γ", "conduction_bottom_at": "Γ", "least_direct_gap_eV": 4.8, "band_gap_with_spin_orbit_eV": 4.72, "least_direct_gap_with_spin_orbit_eV": 4.72}, "structure": {"origin_choice": 2, "cell": {"a": 10.457}, "sites": [["Y", "16c", 0, 0, 0], ["Hf", "16d", 0.5, 0.5, 0.5], ["O", "8a", 0.125, 0.125, 0.125], ["O", "48f", 0.4117, 0.125, 0.125]], "relaxed_in": "r²SCAN", "starting_structure": "a calculated one from the Materials Project"}, "ground_state": {"method": "r²SCAN", "program": "dft", "energy_above_hull_meV_per_atom": 34, "band_gap_eV": 3.76, "band_gap_with_spin_orbit_eV": 3.69, "magnetic_order": "none"}, "notes_on_the_results": {"on_the_method": {"known_error": "In our tests on crystals other than halides to which it gave 4 to 6 eV, HSE06 missed 14 measured band gaps by 0.4 eV on average, nearly always too narrow, and 28 edges of absorption by as much, either way."}}, "run_times": {"this_property": ["HSE06 single point (22 atoms, 16 k-points): 10 s on 16 vCPUs (AMD EPYC).", "HSE06+SOC single point (22 atoms, 16 k-points): 2.5 min on 16 vCPUs (Intel Xeon).", "Together these used 43 vCPU-minutes."]}}